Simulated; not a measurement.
{"formula": "Ag2InAlSe4", "space_group": "I-4", "property": "point defect", "of": {"defect": "Mg on In's site"}, "method": {"name": "HSE06 supercell at one k-point, with the atoms held where r²SCAN+rVV10 left them after a search in PBEsol, and corrected for its size", "program": "VASP 6.6.1, with our DFT code for the band gap and the permittivities, and pydefect 0.10.1 for the correction", "known_error": "Only two deep acceptors' levels were checked, which were 0.06 and 0.13 eV deeper than measured."}, "notes": ["Charges from +1 to −1 were calculated, in a supercell of 48 atoms whose images lie 11.1 Å apart. There, at one mean-value k-point, away from Γ, VASP relaxed six defect structures with PBEsol, and then, with r²SCAN+rVV10, the best at each charge that the defect held. A relaxation stops, often at its first step in the second functional, once it is predicted to gain under 4 meV more in the first or 8 meV in the second, and that gain is counted. One that runs out of steps may have up to 50 meV left. The size correction (after Kumagai and Oba) uses a static permittivity of 9.6 to 9.7 by axis.", "Only the nearest neighbours are listed, so longer bonds may be left out.", "The remaining notes are on the crystal's structure and ground state.", "r²SCAN+rVV10 puts Cu's and Ag's filled d levels too high, so such a compound's gap is typically 0.6 to 1.1 eV too narrow, and can close."], "caution": "Some of these results are doubtful; see the notes after them.", "structure": {"cell": {"a": 6.051, "c": 11.316}, "sites": [["Ag", "2a", 0, 0, 0], ["Ag", "2c", 0, 0.5, 0.25], ["In", "2b", 0, 0, 0.5], ["Al", "2d", 0, 0.5, 0.75], ["Se", "8g", 0.2292, 0.2652, 0.632]], "relaxed_in": "r²SCAN+rVV10", "starting_structure": "a calculated one from the Materials Project"}, "values": {"host_band_gap_eV": 1.61, "stable_charges": [0, -1], "transition_levels": [{"charges": "0/-1", "above_valence_band_eV": null, "below_conduction_band_eV": null}]}, "ground_state": {"method": "r²SCAN+rVV10", "program": "our DFT code", "energy_above_hull_meV_per_atom": 1, "magnetic_order": "none"}, "notes_on_the_results": {"notes": ["VASP then ran HSE06 on two of the defect's structures and on the perfect cell, with the atoms held. Those are the states that were stable in r²SCAN or might become so, and the hybrid hasn't tested any other charge. The valence-band top is the perfect cell's highest level, moved by r²SCAN's step from its k-point to the true top, and the gap of 1.6 eV is HSE06's by our DFT code.", "A carrier is widely spread in the hybrid. In so small a cell its exchange with itself and the size correction then make its level too deep, so that isn't settled. In our tests such acceptors came out 0.15 to 0.35 eV deeper than measured.", "As the Fermi level rises through the gap, the defect's charge goes from 0 to −1. (0/−1) isn't settled, and came out 0.18 eV above the valence-band top and 1.43 eV below the conduction-band bottom. No positive state was found to be stable in the gap.", "Counting from the valence-band top, the study from r²SCAN+rVV10's energies, in the same gap, has (0/−1) shallow, about 0.09 eV from the valence-band top by a hydrogen-like model.", "At a charge of −1, it has 4 Se at 2.54 Å, where In had 4 Se at 2.59 Å. At a charge of 0, with one unpaired electron, it has 4 Se at 2.55 Å, where In had 4 Se at 2.59 Å.", "At a charge of 0 a carrier has a wide orbital, which in so small a cell gains up to 0.11 eV too much by exchange with itself, so it may be bound that much less."]}, "run_times": {"this_property": ["Our DFT code, r²SCAN single point, 2 runs (8 atoms): 12 s (200 k-points) and 14 s (4×4×4 k-mesh) on 4 vCPUs.", "Our DFT code, r²SCAN single point with band energies, 3 runs (8 atoms): from 7 s (5×5×5 k-mesh, bands at 4 k-points) to 13 s (4×4×4 k-mesh, bands at 3 k-points) on 4 vCPUs, summing to 31 s.", "Our DFT code, HSE06 single point with band energies (8 atoms, 75 k-points, bands at 2 k-points): 43 s on 16 vCPUs (AMD EPYC).", "Our DFT code, r²SCAN DFPT Γ-point phonons, permittivity and Born charges with their ground state (8 atoms, 5×5×5 k-mesh, 8×8×8 k-mesh for the density and further k-points of its own for the field's response): 3.4 min on 4 vCPUs (AMD EPYC).", "pydefect, finite-size charge corrections, 7 runs: 2 to 3 s each on 4 vCPUs, summing to 15 s.", "Its runs, timed or not, include those on the perfect crystal, and the semilocal search for the defect's structures."]}}